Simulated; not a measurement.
{"series": "the step the N vacancy + H₂ → 2 H on its cations, in a cell of charge +1, at the N vacancy of Al₀.₂₅Ga₀.₇₅N in a stack of SiO₂ on the polar faces of Al₀.₂₅Ga₀.₇₅N, by its depth at interface 1, the metal face, (0001), of Al₀.₂₅Ga₀.₇₅N under SiO₂", "what_changes": "its depth, and with it the local bonds and strain, which differ from site to site", "about": "These values are gathered from the members' own records, and the series may have further members that aren't given here. A pair of members is compared in the methods that have both. The methods disagree on it if two put it in opposite orders, each by more than any stated margin, and it's otherwise too close to tell if one is within that margin. Signs are counted likewise. A percentage is null where the mean size is within the margin. Agreement between methods doesn't show that they're right.", "quantities": [{"quantity": "the barrier from the start, in eV", "methods_and_checks": ["Plane-wave PAW DFT, with waves that fade out about a cutoff of 510 eV and end at 561, the one k-point (¼, ¼, ¼) and 0.01 eV of Gaussian smearing. A learned potential proposed each route, and r²SCAN and HSE06 each relaxed its ends and its elastic band, unless a member's note says otherwise. The other hybrids are single points on HSE06's path, and the other functionals on r²SCAN's. Each member has its own lowest route, so the partner atoms can differ, as well as what the series changes. A route has a start and an end. Each is this route's own local minimum, with the reactants or the products side by side, and their lowest form can lie well under it. Against 10 measured activation energies of H₂'s reaction with dangling bonds and of the H's loss, with zero-point terms, HSE06 was 0.35 eV off on average (16% of their size). That missed our marks, but beat predicting no change between like cases. The others' mean misses were: HISS 0.36 eV (17%), r²SCAN 0.39 eV (18%). At the Si and Ge of a channel, its barriers counted from H₂ in the gas were on average 0.33 eV too low (21%), and its energies to free an H atom 0.48 eV too high (18%). Some of the measured barriers count from H₂ dissolved in the oxide, which could move that first error by 0.1 eV (6%) either way. Those are all in Si, SiGe, SiC or SiO₂, and no other material's, passivant's or step's energy was checked."], "members": [{"member": "at a depth of 1.3 Å (N132, which was bonded to three Ga and one Al)", "HSE06": 1.19, "HISS": 1.23, "r²SCAN": 1.17}, {"member": "at a depth of 3.9 Å (N92, which was bonded to two Al and two Ga)", "note": "In HSE06 and r²SCAN the start's H₂ is stretched, so it is bound to the site and not free. In HSE06 and r²SCAN the program warned that an end may lie above its minimum, which would make the barrier from it too low. In HSE06 and r²SCAN the path from the start has to climb at least 0.43 eV out of a well past the top, which is more than its barrier. So no rate is given that way. In HSE06 and r²SCAN the path passes a well of at least 0.43 eV, so it is more than one step, and only one of its tops was climbed. In HSE06 the path dips at least 0.32 eV under its end on that side of the top, so the barrier from that dip is higher. In r²SCAN the program warned that the band's barrier is doubtful. In r²SCAN no point of the path is higher than its start, which stands for the top. In r²SCAN the path dips at least 0.31 eV under its end on that side of the top, so the barrier from that dip is higher.", "HSE06": 0.03, "HISS": 0.05, "r²SCAN": 0.0}, {"member": "at a depth of 6.4 Å (N72, which was bonded to two Al and two Ga)", "note": "In HSE06 and r²SCAN the start's H₂ is stretched, so it is bound to the site and not free. In HSE06 the start lies under 0.03 eV below the top, and so is hardly a minimum. In r²SCAN the start reacted as it relaxed, so it was relaxed again with Al84–H267, Al79–H267 and Ga77–H268 held apart, at about a learned potential's distance. It is no minimum, and energies that count from it depend on that distance. In r²SCAN the program warned that the band's barrier is doubtful. In r²SCAN no point of the path is higher than its start, which stands for the top. The two paths differ in whether Ga57–H267 changes, so some of the functionals' spread may come from that.", "HSE06": 0.02, "HISS": 0.04, "r²SCAN": 0.0}], "agreement": {"margin": 0.05, "all methods": {"on_each_member's_sign": {"agree": 1, "disagree": 0, "too_close_to_tell": 2}, "on_each_pair's_order": {"agree": 2, "disagree": 0, "too_close_to_tell": 1}}, "HISS against HSE06": {"on_each_member's_sign": {"agree": 1, "disagree": 0, "too_close_to_tell": 2}, "on_each_pair's_order": {"agree": 2, "disagree": 0, "too_close_to_tell": 1}, "mean_difference": 0.0267, "mean_absolute_difference_as_percent_of_the_mean_size": 6.5, "mean_absolute_difference_in_changes_between_members_as_percent_of_their_mean_size": 1.7}, "r²SCAN against HSE06": {"on_each_member's_sign": {"agree": 1, "disagree": 0, "too_close_to_tell": 2}, "on_each_pair's_order": {"agree": 2, "disagree": 0, "too_close_to_tell": 1}, "mean_difference": -0.0233, "mean_absolute_difference_as_percent_of_the_mean_size": 5.6, "mean_absolute_difference_in_changes_between_members_as_percent_of_their_mean_size": 0.9}}}, {"quantity": "the reverse barrier, in eV", "methods_and_checks": ["Plane-wave PAW DFT, with waves that fade out about a cutoff of 510 eV and end at 561, the one k-point (¼, ¼, ¼) and 0.01 eV of Gaussian smearing. A learned potential proposed each route, and r²SCAN and HSE06 each relaxed its ends and its elastic band, unless a member's note says otherwise. The other hybrids are single points on HSE06's path, and the other functionals on r²SCAN's. Each member has its own lowest route, so the partner atoms can differ, as well as what the series changes. A route has a start and an end. Each is this route's own local minimum, with the reactants or the products side by side, and their lowest form can lie well under it. Against 10 measured activation energies of H₂'s reaction with dangling bonds and of the H's loss, with zero-point terms, HSE06 was 0.35 eV off on average (16% of their size). That missed our marks, but beat predicting no change between like cases. The others' mean misses were: HISS 0.36 eV (17%), r²SCAN 0.39 eV (18%). At the Si and Ge of a channel, its barriers counted from H₂ in the gas were on average 0.33 eV too low (21%), and its energies to free an H atom 0.48 eV too high (18%). Some of the measured barriers count from H₂ dissolved in the oxide, which could move that first error by 0.1 eV (6%) either way. Those are all in Si, SiGe, SiC or SiO₂, and no other material's, passivant's or step's energy was checked."], "members": [{"member": "at a depth of 1.3 Å (N132, which was bonded to three Ga and one Al)", "HSE06": 1.64, "HISS": 1.87, "r²SCAN": 1.63}, {"member": "at a depth of 3.9 Å (N92, which was bonded to two Al and two Ga)", "note": "In HSE06 and r²SCAN the start's H₂ is stretched, so it is bound to the site and not free. In HSE06 and r²SCAN the program warned that an end may lie above its minimum, which would make the barrier from it too low. In HSE06 and r²SCAN the path from the start has to climb at least 0.43 eV out of a well past the top, which is more than its barrier. So no rate is given that way. In HSE06 and r²SCAN the path passes a well of at least 0.43 eV, so it is more than one step, and only one of its tops was climbed. In HSE06 the path dips at least 0.32 eV under its end on that side of the top, so the barrier from that dip is higher. In r²SCAN the program warned that the band's barrier is doubtful. In r²SCAN no point of the path is higher than its start, which stands for the top. In r²SCAN the path dips at least 0.31 eV under its end on that side of the top, so the barrier from that dip is higher.", "HSE06": 1.66, "HISS": 1.87, "r²SCAN": 1.68}, {"member": "at a depth of 6.4 Å (N72, which was bonded to two Al and two Ga)", "note": "In HSE06 and r²SCAN the start's H₂ is stretched, so it is bound to the site and not free. In HSE06 the start lies under 0.03 eV below the top, and so is hardly a minimum. In r²SCAN the start reacted as it relaxed, so it was relaxed again with Al84–H267, Al79–H267 and Ga77–H268 held apart, at about a learned potential's distance. It is no minimum, and energies that count from it depend on that distance. In r²SCAN the program warned that the band's barrier is doubtful. In r²SCAN no point of the path is higher than its start, which stands for the top. The two paths differ in whether Ga57–H267 changes, so some of the functionals' spread may come from that.", "HSE06": 2.17, "HISS": 2.46, "r²SCAN": 2.18}], "agreement": {"margin": 0.05, "all methods": {"on_each_member's_sign": {"agree": 3, "disagree": 0}, "on_each_pair's_order": {"agree": 2, "disagree": 0, "too_close_to_tell": 1}}, "HISS against HSE06": {"on_each_member's_sign": {"agree": 3, "disagree": 0}, "on_each_pair's_order": {"agree": 2, "disagree": 0, "too_close_to_tell": 1}, "mean_difference": 0.243, "mean_absolute_difference_as_percent_of_the_mean_size": 13.3, "mean_absolute_difference_in_changes_between_members_as_percent_of_their_mean_size": 15.1}, "r²SCAN against HSE06": {"on_each_member's_sign": {"agree": 3, "disagree": 0}, "on_each_pair's_order": {"agree": 2, "disagree": 0, "too_close_to_tell": 1}, "mean_difference": 0.00667, "mean_absolute_difference_as_percent_of_the_mean_size": 0.7, "mean_absolute_difference_in_changes_between_members_as_percent_of_their_mean_size": 5.7}}}, {"quantity": "the reaction energy, in eV", "methods_and_checks": ["Plane-wave PAW DFT, with waves that fade out about a cutoff of 510 eV and end at 561, the one k-point (¼, ¼, ¼) and 0.01 eV of Gaussian smearing. A learned potential proposed each route, and r²SCAN and HSE06 each relaxed its ends and its elastic band, unless a member's note says otherwise. The other hybrids are single points on HSE06's path, and the other functionals on r²SCAN's. Each member has its own lowest route, so the partner atoms can differ, as well as what the series changes. A route has a start and an end. Each is this route's own local minimum, with the reactants or the products side by side, and their lowest form can lie well under it. Against 10 measured activation energies of H₂'s reaction with dangling bonds and of the H's loss, with zero-point terms, HSE06 was 0.35 eV off on average (16% of their size). That missed our marks, but beat predicting no change between like cases. The others' mean misses were: HISS 0.36 eV (17%), r²SCAN 0.39 eV (18%). At the Si and Ge of a channel, its barriers counted from H₂ in the gas were on average 0.33 eV too low (21%), and its energies to free an H atom 0.48 eV too high (18%). Some of the measured barriers count from H₂ dissolved in the oxide, which could move that first error by 0.1 eV (6%) either way. Those are all in Si, SiGe, SiC or SiO₂, and no other material's, passivant's or step's energy was checked."], "members": [{"member": "at a depth of 1.3 Å (N132, which was bonded to three Ga and one Al)", "HSE06": -0.45, "HISS": -0.64, "r²SCAN": -0.46}, {"member": "at a depth of 3.9 Å (N92, which was bonded to two Al and two Ga)", "note": "In HSE06 and r²SCAN the start's H₂ is stretched, so it is bound to the site and not free. In HSE06 and r²SCAN the program warned that an end may lie above its minimum, which would make the barrier from it too low. In HSE06 and r²SCAN the path from the start has to climb at least 0.43 eV out of a well past the top, which is more than its barrier. So no rate is given that way. In HSE06 and r²SCAN the path passes a well of at least 0.43 eV, so it is more than one step, and only one of its tops was climbed. In HSE06 the path dips at least 0.32 eV under its end on that side of the top, so the barrier from that dip is higher. In r²SCAN the program warned that the band's barrier is doubtful. In r²SCAN no point of the path is higher than its start, which stands for the top. In r²SCAN the path dips at least 0.31 eV under its end on that side of the top, so the barrier from that dip is higher.", "HSE06": -1.63, "HISS": -1.82, "r²SCAN": -1.68}, {"member": "at a depth of 6.4 Å (N72, which was bonded to two Al and two Ga)", "note": "In HSE06 and r²SCAN the start's H₂ is stretched, so it is bound to the site and not free. In HSE06 the start lies under 0.03 eV below the top, and so is hardly a minimum. In r²SCAN the start reacted as it relaxed, so it was relaxed again with Al84–H267, Al79–H267 and Ga77–H268 held apart, at about a learned potential's distance. It is no minimum, and energies that count from it depend on that distance. In r²SCAN the program warned that the band's barrier is doubtful. In r²SCAN no point of the path is higher than its start, which stands for the top. The two paths differ in whether Ga57–H267 changes, so some of the functionals' spread may come from that.", "HSE06": -2.15, "HISS": -2.42, "r²SCAN": -2.18}], "agreement": {"margin": 0.05, "all methods": {"on_each_member's_sign": {"agree": 3, "disagree": 0}, "on_each_pair's_order": {"agree": 3, "disagree": 0}}, "HISS against HSE06": {"on_each_member's_sign": {"agree": 3, "disagree": 0}, "on_each_pair's_order": {"agree": 3, "disagree": 0}, "mean_difference": -0.217, "mean_absolute_difference_as_percent_of_the_mean_size": 15.4, "mean_absolute_difference_in_changes_between_members_as_percent_of_their_mean_size": 4.7}, "r²SCAN against HSE06": {"on_each_member's_sign": {"agree": 3, "disagree": 0}, "on_each_pair's_order": {"agree": 3, "disagree": 0}, "mean_difference": -0.03, "mean_absolute_difference_as_percent_of_the_mean_size": 2.1, "mean_absolute_difference_in_changes_between_members_as_percent_of_their_mean_size": 2.4}}}]}